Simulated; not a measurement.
{"formula": "CaPt2Ge", "space_group": "Cmcm", "property": "orbital make-up of the electronic states", "method": {"name": "r²SCAN, with Löwdin's projections of the states", "program": "our DFT code", "known_error": "In our tests on 61 crystals, our DFT code and VASP agreed within 0.05 eV on a centre and 1 point on a share nine times in ten, but another choice of orbitals often changes a share by 10 to 60% of itself, and typically moves a centre by 0.1 eV, or by 0.3 for an early metal's d and 0.7 for a metal's p."}, "notes": ["Our DFT code projects the states on free atoms' orbitals, made orthogonal by Löwdin's method, and our own script averages over energy, so counts and shares are approximate.", "A shell's centre is the mean energy of the middle 80% of its filled states, over all its element's atoms, and its marks are the means around their 10% and 90% points. Its count includes its share of the bonds, so a formally empty shell has one too.", "Energies are from the Fermi level, and states are counted down to −12 eV, or −17 for Ge 4s and Ge 4p. A shell may have gaps between its marks, so its centre is a mean and needn't be a level. Weight in a distant band can pull a mark far out, and the centre too.", "Densities of states are of both spins, and are converged to about 5%, except beside narrow peaks and in dips. Those at the Fermi level are averaged over about 0.1 eV, so beside a steep edge they take in its tail.", "The rest of the states lies in shells that aren't named, such as most elements' outer s, or in no orbital, as between the atoms. Most metals' empty p shells aren't projected on, so their neighbours' counts and shares take in part of that weight.", "The empty d shell of Ca is projected on for the shares, and not for the counts.", "The d shell of Ca is wide enough to take in part of the neighbours' states, so its weight at the Fermi level can be too high.", "These states are calculated without spin–orbit coupling, which would split Pt 5d."], "structure": {"cell": {"a": 3.955, "b": 10.314, "c": 7.128}, "sites": [["Ca", "4c", 0, 0.0519, 0.25], ["Pt", "8f", 0, 0.3584, 0.0526], ["Ge", "4c", 0, 0.7675, 0.25]], "relaxed_in": "r²SCAN", "starting_structure": "a calculated one from the Alexandria database"}, "values": {"filled_shells": {"Pt 5d": {"electrons_per_atom": 9.2, "centre_eV": -3.15, "lower_mark_eV": -5.1, "upper_mark_eV": -1.4}, "Ge 4s": {"electrons_per_atom": 1.6, "centre_eV": -9.08, "lower_mark_eV": -10.8, "upper_mark_eV": -1.6}, "Ge 4p": {"electrons_per_atom": 3.0, "centre_eV": -4.14, "lower_mark_eV": -6.3, "upper_mark_eV": -0.6}}, "states_at_the_fermi_level_per_eV_per_atom": 0.4, "mean_states_per_eV_per_atom_in_ranges_from_the_fermi_level": {"−1.5 to 0 eV": 0.61, "−0.3 to 0 eV": 0.35, "0 to 0.3 eV": 0.39, "0 to 1.5 eV": 0.34}, "shares_at_the_fermi_level_percent": {"Pt 5d": 30, "Ge 4p": 29, "Ca 3d": 19, "Ge 4s": 4, "the rest": 17}, "states_at_the_fermi_level_per_eV_per_atom_of_its_element": {"Ca 3d": 0.31, "Pt 5d": 0.24, "Ge 4s": 0.069, "Ge 4p": 0.47}}, "ground_state": {"method": "r²SCAN", "program": "our DFT code", "energy_above_hull_meV_per_atom": 90, "magnetic_order": "none"}, "notes_on_the_results": {"notes": ["Within 1.5 eV of the Fermi level the density of states, per eV and atom and averaged over about 0.1 eV, is highest (1.14) at −1.40 eV. Within 1.5 eV of the Fermi level it is lowest (0.27) at +1.20 eV."]}, "run_times": {"this_property": ["Our DFT code, r²SCAN single point with density of states, 2 runs (8 atoms, 500 k-points, 2,916-point k-mesh for the density of states): 22 to 26 s each on 16 vCPUs (AMD EPYC).", "Of these, the runs added for the analysis of the shells (methods run: r²SCAN) used 5.9 vCPU-minutes.", "Of these, the runs added for the analysis of the Fermi level (methods run: r²SCAN) used 6.9 vCPU-minutes.", "A calculation may also rest on runs that weren't added for it."]}}